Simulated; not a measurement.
{"formula": "AgCuF3", "space_group": "Imma", "property": "magnetic ground state among collinear orders", "method": {"name": "r²SCAN", "program": "dft", "known_error": "On oxides and halides that come out as metals without a U in our tests, it told rightly whether a magnet has a net moment or is an antiferromagnet in 25 of 44, and gave moments to 32 of 38 that have no magnetic order. Its competing phases and elements may have used any of our builds. Put on one zero, their energies agreed within 0.13 meV per atom in nine of ten, but about one magnetic run in fifty ended in another state."}, "notes": ["The moments are spins alone, and a site's is that within a sphere whose radius is about 0.4 of its atom's shortest bond.", "A label such as F1 counts that element's sites, in the structure's order.", "Without a U, r²SCAN can turn an insulating oxide or halide with moments into a metal.", "r²SCAN can give a metal moments that are too large, or that the real one lacks, and can choose the wrong order."], "caution": "Some of these results are doubtful; see the notes after them.", "structure": {"cell": {"a": 5.562, "b": 7.784, "c": 5.603}, "sites": [["Ag", "4e", 0, 0.25, 0.4951], ["Cu", "4a", 0, 0, 0], ["F", "4e", 0, 0.25, 0.9188], ["F", "8g", 0.25, 0.0427, 0.25]], "relaxed_in": "r²SCAN", "starting_structure": "a calculated one from the Alexandria database"}, "values": {"magnetic_order": "ferromagnetic", "kind_of_order_is_decided_in_this_method": true, "net_moment_μB_per_formula_unit": 1.0, "magnetisation_T": 0.19, "site_moments_μB": {"Cu": 0.77, "F1": 0.08, "F2": 0.08}, "spin_polarisation_at_fermi_level_percent": -100, "whole_band_gap_of_the_insulating_spin_eV": 1.92, "list_of_orders": [{"order": "parallel spins", "energy_meV_per_magnetic_atom": 0}, {"order": "spins opposed in none of the Cu–Cu pairs at 3.91 Å, half at 3.94 Å and 2/5 at 5.55 Å", "energy_meV_per_magnetic_atom": 30}, {"order": "spins opposed in all of the Cu–Cu pairs at 3.91 Å, none at 3.94 Å and 4/5 at 5.55 Å", "energy_meV_per_magnetic_atom": 39}, {"order": "spins opposed in none of the Cu–Cu pairs at 3.91 Å, half at 3.94 Å and 3/5 at 5.55 Å", "energy_meV_per_magnetic_atom": 41}, {"order": "spins opposed in all of the Cu–Cu pairs at 3.91 Å, all at 3.94 Å and none at 5.55 Å (0.6 μB on Cu)", "energy_meV_per_magnetic_atom": 151}]}, "ground_state": {"method": "r²SCAN", "program": "dft", "energy_above_hull_meV_per_atom": 24}, "notes_on_the_results": {"notes": ["By their coarse meshes of k-points, the list's energies can be several meV off.", "The polarisation is averaged over about 0.1 eV, and is negative since it favours the minority spin.", "The crystal lies 24 meV per atom above another structure of this formula, one from the Materials Project in space group P-1.", "The pairs that F bridges at over 140° are Cu–F–Cu at 3.89 Å (154°) and 3.95 Å (161°).", "This is the lowest state found from 13 collinear starts. The list's distances and energies, per Cu, are from rougher runs with fewer k-points, on the structure relaxed from parallel spins. With the two compared states relaxed and with the full k-points, the best other state (spins opposed in all of the pairs at 3.91 Å, none at 3.94 Å and 4/5 at 5.55 Å) lies 21 meV per Cu higher. The list leaves out further states, from +43 up.", "The best other state, which lay at +39 meV per Cu in the rougher runs, has relaxed into a structure that differs from the ground state's by a strain of up to 2.5%. A start with parallel spins that is relaxed from there reaches no clearly lower form.", "It is a half-metal, with its gap in the majority spin."]}}